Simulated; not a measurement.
{"formula": "Zr4Al", "space_group": "I4/m", "property": "Bader charges", "method": {"name": "r²SCAN, with Bader's analysis of the density", "program": "our DFT code", "known_error": "In our tests on over 100 crystals, our DFT code's and VASP's mean charges of an element differed by 0.01 e in the median, and by about 0.3 e at most, in perchlorates, where our DFT code's match a calculation with all the electrons."}, "notes": ["A Bader charge is not an oxidation state: in a salt it's usually smaller, and in an alloy it also counts how the atoms share the space.", "Our own script averages the atoms' charges, and gives any maximum of the density on a bond between two like atoms of a non-metal or metalloid to those atoms.", "Electrons between the atoms, as in an electride, count as an atom's unless the density has a maximum there."], "values": {"mean_charges_e": {"Zr": 0.28, "Al": -1.11}, "mean_basin_volumes_Å3": {"Zr": 21.1, "Al": 24.2}}, "structure": {"cell": {"a": 7.079, "c": 4.327}, "sites": [["Zr", "8h", 0.1992, 0.3887, 0], ["Al", "2a", 0, 0, 0]], "relaxed_in": "r²SCAN", "starting_structure": "a calculated one from the Alexandria database"}, "ground_state": {"method": "r²SCAN", "program": "our DFT code", "energy_above_hull_meV_per_atom": 73, "magnetic_order": "none"}, "run_times": {"this_property": ["Our DFT code, r²SCAN single point with Bader charges (5 atoms, 864 k-points): 19 s on 4 vCPUs (AMD EPYC)."]}}